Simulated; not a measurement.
{"series": "Ni on Si's site in 3C-SiC, at each charge, as a scatterer of heat", "what_changes": "the charge", "about": "These values are gathered from the members' own records, and the series may have further members that aren't given here. A pair of members is compared in the methods that have both. The methods disagree on it if two put it in opposite orders, each by more than any stated margin, and it's otherwise too close to tell if one is within that margin. Signs are counted likewise. A percentage is null where the mean size is within the margin. Agreement between methods doesn't show that they're right.", "quantities": [{"quantity": "the thermal resistivity that 1e20 defects per cm³ add at 300 K, in m K/kW", "methods_and_checks": ["Each value is from VASP's force constants in that method, our T-matrix for one defect, and phono3py's Boltzmann equation, with our own sum over the three lowest branches. HSE06 and PBEsol take part of their force constants from r²SCAN, so the three aren't independent. Scattering by free carriers is left out, and for dopants that give them the measured added resistivity is typically four times r²SCAN's. For other impurities r²SCAN's is typically off by a factor of 1.6, either way. Both missed our pass mark of 1.5. Defects nearly always lower the conductivity, so the tally of signs says little here."], "members": [{"member": "a charge of +2", "r²SCAN": 2.33, "HSE06": 2.37, "PBEsol": 2.6}, {"member": "a charge of −1", "r²SCAN": 2.19, "HSE06": 2.14, "PBEsol": 2.48}], "agreement": {"all methods": {"on_each_member's_sign": {"agree": 2, "disagree": 0}, "on_each_pair's_order": {"agree": 1, "disagree": 0}}, "HSE06 against r²SCAN": {"on_each_member's_sign": {"agree": 2, "disagree": 0}, "on_each_pair's_order": {"agree": 1, "disagree": 0}, "mean_difference": -0.005, "mean_absolute_difference_as_percent_of_the_mean_size": 2.0, "mean_absolute_difference_in_changes_between_members_as_percent_of_their_mean_size": 64.3}, "PBEsol against r²SCAN": {"on_each_member's_sign": {"agree": 2, "disagree": 0}, "on_each_pair's_order": {"agree": 1, "disagree": 0}, "mean_difference": 0.28, "mean_absolute_difference_as_percent_of_the_mean_size": 12.4, "mean_absolute_difference_in_changes_between_members_as_percent_of_their_mean_size": 14.3}}}, {"quantity": "the fall in the conductivity, as a mean over directions, at 300 K with 1e20 defects per cm³, in per cent", "methods_and_checks": ["Each value is from VASP's force constants in that method, our T-matrix for one defect, and phono3py's Boltzmann equation, with our own sum over the three lowest branches. HSE06 and PBEsol take part of their force constants from r²SCAN, so the three aren't independent. Scattering by free carriers is left out, and for dopants that give them the measured added resistivity is typically four times r²SCAN's. For other impurities r²SCAN's is typically off by a factor of 1.6, either way. Both missed our pass mark of 1.5. Defects nearly always lower the conductivity, so the tally of signs says little here."], "members": [{"member": "a charge of +2", "r²SCAN": 52.7, "HSE06": 55.1, "PBEsol": 54.6}, {"member": "a charge of −1", "r²SCAN": 51.1, "HSE06": 52.5, "PBEsol": 53.4}], "agreement": {"margin": 1.0, "all methods": {"on_each_member's_sign": {"agree": 2, "disagree": 0}, "on_each_pair's_order": {"agree": 1, "disagree": 0}}, "HSE06 against r²SCAN": {"on_each_member's_sign": {"agree": 2, "disagree": 0}, "on_each_pair's_order": {"agree": 1, "disagree": 0}, "mean_difference": 1.9, "mean_absolute_difference_as_percent_of_the_mean_size": 3.7, "mean_absolute_difference_in_changes_between_members_as_percent_of_their_mean_size": 62.5}, "PBEsol against r²SCAN": {"on_each_member's_sign": {"agree": 2, "disagree": 0}, "on_each_pair's_order": {"agree": 1, "disagree": 0}, "mean_difference": 2.1, "mean_absolute_difference_as_percent_of_the_mean_size": 4.0, "mean_absolute_difference_in_changes_between_members_as_percent_of_their_mean_size": 25.0}}}, {"quantity": "the guest's mean stiffness against being moved alone, as a change in per cent from that of the atom that it replaces", "methods_and_checks": ["Each value is from VASP's force constants in that method, our T-matrix for one defect, and phono3py's Boltzmann equation, with our own sum over the three lowest branches. HSE06 and PBEsol take part of their force constants from r²SCAN, so the three aren't independent. Scattering by free carriers is left out, and for dopants that give them the measured added resistivity is typically four times r²SCAN's. For other impurities r²SCAN's is typically off by a factor of 1.6, either way. Both missed our pass mark of 1.5."], "members": [{"member": "a charge of +2", "r²SCAN": -36.0, "HSE06": -39.0, "PBEsol": -35.0}, {"member": "a charge of −1", "r²SCAN": -44.0, "HSE06": -42.0, "PBEsol": -47.0}], "agreement": {"margin": 2.0, "all methods": {"on_each_member's_sign": {"agree": 2, "disagree": 0}, "on_each_pair's_order": {"agree": 1, "disagree": 0}}, "HSE06 against r²SCAN": {"on_each_member's_sign": {"agree": 2, "disagree": 0}, "on_each_pair's_order": {"agree": 1, "disagree": 0}, "mean_difference": -0.5, "mean_absolute_difference_as_percent_of_the_mean_size": 6.2, "mean_absolute_difference_in_changes_between_members_as_percent_of_their_mean_size": 62.5}, "PBEsol against r²SCAN": {"on_each_member's_sign": {"agree": 2, "disagree": 0}, "on_each_pair's_order": {"agree": 1, "disagree": 0}, "mean_difference": -1.0, "mean_absolute_difference_as_percent_of_the_mean_size": 5.0, "mean_absolute_difference_in_changes_between_members_as_percent_of_their_mean_size": 50.0}}}]}